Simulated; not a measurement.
{"formula": "MnFeRu2", "space_group": "Imm2", "property": "relaxed structure and formation energy", "method": {"name": "r²SCAN", "program": "dft", "known_error": "On magnetic metals in our tests, it missed measured formation enthalpies by 0.08 eV per atom and volumes by 2% on average. Its competing phases and elements may have used any of our builds. Put on one zero, their energies agreed within 0.13 meV per atom in nine of ten, but about one magnetic run in fifty ended in another state."}, "notes": ["A learned potential took the relaxation's first steps, and DFT finished it. No distortion of lower symmetry was looked for, except any that an order of spins or orbitals brings, so the crystal may be unstable against one.", "The hull is built from a list of measured and predicted phases of these elements, in the same method. Most of those were relaxed by a learned potential and then loosely by DFT, which in a few left the potential's cell as it was.", "In our tests the cohesive energies of 22 transition metals missed by 0.4 eV per atom on average, and a compound carries its elements' errors in proportion.", "The states at the Fermi level are averaged over about 0.1 eV.", "A label such as Ru1 counts that element's sites, in the structure's order.", "The formation energy is relative to antiferromagnetic δ-Mn (lower in r²SCAN than its usual form), ferromagnetic bcc Fe and hcp Ru.", "r²SCAN puts the magnetic metals Cr, Fe and Co too low in energy beside many of their compounds, so one that has been made can seem unstable, most of all where that element is among its competing phases. In our tests, the formation energies of CoSb, Co₂P, Zr₂Co, HfCo₂, FeGe, FeSi and Cr₃Si lay about 0.1 to 0.2 eV per atom above measured ones, but those of Pt's alloys with Cr or Fe (CrPt₃, FePt, FePt₃ and Fe₃Pt) lay about as far below.", "r²SCAN can give a metal moments that are too large, or that the real one lacks, and can choose the wrong order."], "values": {"formation_energy_eV_per_atom": 0.028, "energy_above_hull_meV_per_atom": 89, "cohesive_energy_eV_per_atom": 5.09, "band_gap_eV": 0.0, "states_at_fermi_level_per_eV_per_atom": 0.81, "unenhanced_sommerfeld_coefficient_mJ_per_K2_per_mol_of_atoms": 1.92, "density_g_per_cm3": 9.87, "volume_Å3_per_atom": 13.16, "magnetic_order": "antiferromagnetic", "kind_of_order_is_decided_in_this_method": true, "net_moment_μB_per_formula_unit": 0.0, "dimensions_of_bonding": 3, "is_polar": true, "nearest_neighbours_Å": {"Fe–Ru": 2.56, "Mn–Ru": 2.6}, "neighbours": {"Mn": "8 Ru (4 at 2.60, 2 at 2.61 and 2 at 2.75 Å) and 4 Fe (2 at 2.67 and 2 at 2.70 Å) [cuboctahedron]", "Fe": "8 Ru (2 at 2.56, 4 at 2.60 and 2 at 2.81 Å) and 4 Mn (2 at 2.67 and 2 at 2.70 Å) [cuboctahedron]", "Ru1": "4 Fe (2 at 2.56 and 2 at 2.81 Å), 4 Mn at 2.60 Å and 4 Ru (2 at 2.66 and 2 at 2.71 Å) [cuboctahedron]", "Ru2": "4 Fe at 2.60 Å, 4 Mn (2 at 2.61 and 2 at 2.75 Å) and 4 Ru (2 at 2.66 and 2 at 2.71 Å) [cuboctahedron]"}, "shortest_distances_of_other_pairs_Å": {"Mn–Mn": 3.54, "Fe–Fe": 3.54}, "lowest_mixture_of_other_formulas": [{"formula": "MnRu", "space_group": "Pm-3m", "share_of_atoms": 0.5, "formation_energy_eV_per_atom": -0.122, "structure_is_by_analogy": true}, {"formula": "Fe", "share_of_atoms": 0.25}, {"formula": "Ru", "share_of_atoms": 0.25}], "energy_above_that_mixture_meV_per_atom": 89}, "structure": {"cell": {"a": 3.54, "b": 3.803, "c": 7.821}, "sites": [["Mn", "2a", 0, 0, 0], ["Fe", "2b", 0, 0.5, 0.2445], ["Ru", "2a", 0, 0, 0.5083], ["Ru", "2b", 0, 0.5, 0.7457]], "relaxed_in": "r²SCAN", "before_relaxation": {"source": "a calculated one from the Alexandria database", "space_group": "I-4m2", "cell": {"a": 3.696, "c": 7.543}, "sites": [["Mn", "2a", 0, 0, 0], ["Fe", "2c", 0, 0.5, 0.25], ["Ru", "2b", 0, 0, 0.5], ["Ru", "2d", 0, 0.5, 0.75]]}}, "notes_on_the_results": {"notes": ["The crystal's relaxation began in space group I-4m2 with 4 atoms in the primitive cell, and didn't keep that symmetry.", "Another structure of this formula, one built by analogy in space group Fm-3m, lies 49 meV per atom below the crystal. That structure has a formation energy of −0.021 eV per atom and 13.2 Å³ per atom, and is listed with 4 atoms in its primitive cell. On its own mesh of k-points, that structure's gap is zero in r²SCAN."]}, "run_times": {"relaxation_and_ground_state": ["The learned potential PET-OMat, first guess at the structure, which DFT may not use (4 atoms): 9 s on 4 vCPUs (AMD EPYC).", "r²SCAN single point, 2 runs (4 atoms, spin-polarised): 19 s (200 k-points) and 37 s (600 k-points, light settings) on 4 vCPUs (Intel Xeon).", "r²SCAN relaxation, 3 runs (4 atoms, 800 k-points, spin-polarised): from 9 s (2 steps) to 62 s (5 steps) on 4 vCPUs, summing to 89 s.", "r²SCAN relaxation, 4 runs (spin-polarised): from 12 s (4 atoms, 3,888 k-points, 6 steps) to 70 s (8 atoms, 880 k-points, 6 steps) on 16 vCPUs, summing to 2.5 min.", "r²SCAN single point, 7 runs (spin-polarised, light settings): from 4 s (4 atoms, 600 k-points) to 86 s (8 atoms, 300 k-points) on 4 vCPUs, summing to 3.6 min.", "r²SCAN single point, 5 runs (spin-polarised): from 16 s to 31 s (both of those: 16 atoms, 150 k-points, light settings) on 16 vCPUs (Intel Xeon), summing to 2.0 min.", "r²SCAN single point with band energies (8 atoms, 880 k-points, bands at 342 k-points, spin-polarised): 47 s on 16 vCPUs (Intel Xeon).", "Together these used 1.8 vCPU-hours."]}}